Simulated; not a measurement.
{"molecule": "TiCpMe3", "what": "The cross section and rate for the ionisation of (cyclopentadienyl)trimethyltitanium by electrons, with its polarisability, in the gas", "formula": "C8H14Ti", "ligands": {"Cp": "cyclopentadienyl", "Me": "methyl"}, "about": "Each species is calculated as one molecule in vacuum, in its lowest form found. Molecules are chosen to fill series, and some have never been made.", "series": ["The ions of MCpMe3, in the gas", "The ions of TiCpX3, in the gas", "The ions of TiCp₄₋ₙMeₙ, in the gas", "The ions of TiCpMeₙ, in the gas"], "method": {"structure": "The lowest form found of the neutral, a singlet, from starts that the learned potential OrbMol-v2 proposed. It was relaxed in ωB97X-D3(BJ), in PySCF.", "cross_section": "The binary-encounter-Bethe (BEB) model of Kim and Rudd (Phys. Rev. A 50, 3954), a formula with no fitted constant, on the binding and kinetic energies of Hartree–Fock orbitals from PySCF 2.15.1. Those are in def2-TZVP. The level with the largest share (98%) of the orbital that ωB97X-D3(BJ)'s ion lacks is moved to ωB97M-V's vertical ionisation energy, as is any that lies above that, and the others keep Hartree–Fock's energies, which are often too deep. The rates depend strongly on those levels, so they're rougher than the peak. It's the total over all the ions that a collision gives, but leaves out excitation followed by autoionisation. Orbitals of like energies are listed together. Atoms beyond Ne have that basis uncontracted, and SBKJC core potentials, after Huo and Kim (Chem. Phys. Lett. 319, 576). Ionisation from those cores is left out.", "on_G₀W₀'s_levels": "The same sum, on ωB97X-D3(BJ)'s orbitals in that basis, with their binding energies from PySCF's G₀W₀ (density-fitted, by analytic continuation), and with no level moved. Each estimates a band of the photoelectron spectrum, without spin–orbit coupling, though beyond about 20 eV a real band often breaks up into satellites. Levels that DFT puts deeper than 40 eV only keep DFT's energies, and are marked so. A level's make-up is Löwdin's, in the free atoms' orbitals.", "dipole_and_polarisability": "ωB97M-V without its VV10 term, in PySCF, with all electrons in x2c-TZVPPall and diffuse functions. The polarisability is the electronic part alone, from the dipole in small static fields."}, "checks_against_measurements": ["On 1 measured peak cross section of a transition metal's compound, BEB on Hartree–Fock's levels is off by 0.30 Å² (2.0%), but that is too few to judge. BEB on G₀W₀'s levels is off by 9.7%.", "The rates, and the cross sections away from the peak, aren't checked.", "On 23 measured first photoelectron bands of transition metals' compounds (mostly closed shells), G₀W₀ is off by a mean of 0.25 eV (2.6%) and at most 0.7 eV, which passes the limit of 5% that was set beforehand. Their deeper levels aren't checked.", "On 16 measured polarisabilities (of hydrides, halides, three metallocenes and OsO4), ωB97M-V is off by a mean of 0.31 Å³ (3.6%), which passes the limit of 6% that was set beforehand, as do its trends. It had no case like this one, so this counts as unchecked."], "vertical_ionisation_energy_eV": {"ωB97M-V": 9.07, "PBE0-D3(BJ)": 8.77, "r²SCAN-D4": 8.53, "B2GP-PLYP-D3(BJ)": 9.1}, "Hartree–Fock_orbitals_[binding_eV,kinetic_eV,electrons]": [[9.5, 31.8, 4, "moved to the ionisation energy"], [10.4, 31.3, 2], [10.6, 44.7, 4], [14.1, 26.2, 6], [14.5, 24.6, 4], [14.6, 27.9, 2], [14.8, 34.8, 4], [15.3, 24.8, 2], [15.5, 34.1, 4], [19.7, 26.0, 2], [20.6, 35.8, 4], [24.3, 33.2, 6], [26.7, 41.4, 4], [32.5, 38.6, 2], [51.2, 66.3, 6], [81.6, 37.6, 2], [305.4, 435.9, 16]], "BEB_cross_section_Å²": {"10 eV": 0.311, "12 eV": 1.46, "15 eV": 3.53, "20 eV": 8.67, "30 eV": 16.0, "50 eV": 22.0, "70 eV": 23.3, "100 eV": 22.6, "200 eV": 17.9, "500 eV": 10.5, "1000 eV": 6.37}, "its_peak": {"eV": 74, "Å²": 23.3}, "BEB_rate_coefficient_for_Maxwellian_electrons_m³_per_s": {"kT = 2 eV": {"value": 7.1e-16, "with_the_methods'_highest_and_lowest_ionisation_energies": [7.1e-16, 9e-16]}, "kT = 3 eV": {"value": 5.3e-15, "with_the_methods'_highest_and_lowest_ionisation_energies": [5.2e-15, 6.1e-15]}, "kT = 5 eV": {"value": 3.2e-14, "with_the_methods'_highest_and_lowest_ionisation_energies": [3.2e-14, 3.5e-14]}, "kT = 10 eV": {"value": 1.6e-13, "with_the_methods'_highest_and_lowest_ionisation_energies": [1.6e-13, 1.7e-13]}}, "on_G₀W₀'s_levels": {"G₀W₀_levels_[binding_eV,kinetic_eV,electrons,make-up]": [[9.2, 34.0, 4, "89% C 2p"], [9.3, 50.3, 4, "58% C 2p, 34% Ti 3d"], [9.5, 33.5, 2, "75% C 2p"], [13.1, 27.2, 6, "58% C 2p, 38% H 1s"], [13.3, 35.4, 2, "74% C 2p, 22% H 1s"], [13.5, 30.7, 4, "66% C 2p, 28% H 1s"], [13.6, 26.4, 6, "69% C 2p, 23% H 1s"], [14.0, 35.0, 4, "70% C 2p, 27% H 1s"], [17.8, 26.5, 2, "56% C 2p, 30% H 1s"], [18.2, 36.6, 4, "49% C 2p, 25% C 2s"], [21.1, 34.1, 6, "51% C 2s, 41% H 1s"], [22.8, 42.2, 4, "55% C 2s, 29% C 2p"], [27.3, 39.4, 2, "63% C 2s, 24% C 2p"], [44.0, 65.2, 6, "98% Ti 3p", "DFT's"], [69.3, 37.0, 2, "95% Ti 3s", "DFT's"], [279.4, 435.5, 16, "99% C 1s", "DFT's"]], "BEB_cross_section_Å²": {"10 eV": 0.495, "12 eV": 1.92, "15 eV": 4.92, "20 eV": 10.8, "30 eV": 19.2, "50 eV": 25.5, "70 eV": 26.6, "100 eV": 25.7, "200 eV": 20.2, "500 eV": 11.7, "1000 eV": 7.09}, "its_peak": {"eV": 71, "Å²": 26.6}, "BEB_rate_coefficient_for_Maxwellian_electrons_m³_per_s": {"kT = 2 eV": 9.6e-16, "kT = 3 eV": 6.9e-15, "kT = 5 eV": 4.1e-14, "kT = 10 eV": 2e-13}, "agreement": "Its first level, at 9.15 eV, is 1% above ωB97M-V's vertical ionisation energy without its spin–orbit shift. Its peak is 14% above that on Hartree–Fock's levels, and its rate at kT = 3 eV is 31% above theirs."}, "in_ωB97M-V": {"dipole_moment_D": 1.25, "mean_polarisability_Å³": 19.5}, "atoms_in_ωB97X-D3(BJ)_Å": "Ti 0.000 0.000 0.000; C 0.510 2.144 0.862; C -0.160 2.326 -0.372; C 0.653 1.794 -1.402; C 1.825 1.272 -0.800; C 1.738 1.489 0.597; H 0.132 2.430 1.843; H -1.152 2.761 -0.501; H 0.408 1.766 -2.462; H 2.635 0.757 -1.316; H 2.473 1.176 1.338; C -0.968 -0.702 -1.700; H -0.277 -0.908 -2.535; H -1.766 -0.032 -2.061; H -1.429 -1.657 -1.386; C 1.255 -1.569 0.527; H 1.700 -1.444 1.528; H 2.065 -1.753 -0.198; H 0.596 -2.458 0.548; C -1.460 -0.066 1.477; H -1.894 -1.080 1.395; H -2.267 0.672 1.342; H -1.042 0.050 2.491", "run_times": ["ωB97X-D3(BJ) relaxations of a neutral species, with its vibrations, and its single points in four functionals and with spin–orbit coupling, and its ions at that structure, its Hartree–Fock orbitals and its dipole in small fields, in PySCF (23 atoms): 1,512 s on 8 vCPUs (AMD EPYC).", "ωB97X-D3(BJ) single points of a neutral and its cation, with the neutral's Hartree–Fock orbitals and G0W0 levels, in PySCF (23 atoms): 255 s on 8 vCPUs (Intel Xeon)."]}